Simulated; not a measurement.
{"formula": "Rb6Mn3Cl14", "space_group": "P3", "property": "refractive index and optical absorption", "method": {"name": "r²SCAN+U+rVV10 by independent particles, moved to HSE06's gap, without excitons, local fields, phonons or spin–orbit coupling", "program": "dft", "known_error": "We have no test on magnets, and in our tests on 54 other crystals with direct gaps over 1.2 eV, it missed the refractive index measured below the gap by 3% on average."}, "notes": ["HSE06 can hold up moments and open a false gap in a compound that is really a metal, as many with one d electron or a mixed valence are.", "The onsets share the error of HSE06's gap. In our tests on 44 magnetic insulators of 3d metals, HSE06 missed the measured gap, mostly an edge of absorption, by 0.7 eV on average, and was usually too wide.", "The remaining notes are on the crystal's structure and ground state.", "In our tests on five chlorides and bromides, the gap in r²SCAN with a U was up to 1.5 eV too narrow.", "r²SCAN+U+rVV10 can choose the wrong magnetic order, or give one to a crystal that really has none."], "caution": "Some of these results are doubtful; see the notes after them.", "structure": {"cell": {"a": 11.435, "c": 6.433}, "sites": [["Rb", "3d", 0.0449, 0.4683, 0], ["Rb", "3d", 0.2866, 0.2032, 0.4974], ["Mn", "1a", 0, 0, 0.0658], ["Mn", "1b", "1/3", "2/3", 0.5714], ["Mn", "1c", "2/3", "1/3", 0.7396], ["Cl", "1a", 0, 0, 0.7009], ["Cl", "1b", "1/3", "2/3", 0.2058], ["Cl", "3d", 0.0636, 0.218, 0.1948], ["Cl", "3d", 0.1862, 0.7395, 0.6989], ["Cl", "3d", 0.4782, 0.2665, 0.9452], ["Cl", "3d", 0.5428, 0.1453, 0.5354]], "relaxed_in": "r²SCAN+U+rVV10 (U = 1.7 eV on Mn)", "starting_structure": "a calculated one from the Alexandria database"}, "values": {"refractive_index_at_long_wavelengths": 1.71, "electronic_permittivity": 2.93, "refractive_index_at_589_nm": 1.71, "refractive_index_at_589_nm_by_polarisation": {"across c": 1.72, "along c": 1.71}, "birefringence_at_long_wavelengths": 0.025, "birefringence_at_589_nm": 0.007, "abbe_number": null, "onset_of_direct_absorption_at_1_per_μm_eV": 1.29, "onset_above_band_gap_eV": 0.06, "onset_of_direct_absorption_at_10_per_μm_eV": 2.83, "direct_absorption_at_589_nm_per_μm": 1.1, "efficiency_of_an_ideal_solar_cell_0.5_μm_thick_by_direct_absorption_percent": 17.0}, "ground_state": {"method": "r²SCAN+U+rVV10", "program": "dft", "energy_above_hull_meV_per_atom": 60, "magnetic_order": "ferromagnetic", "kind_of_order_is_decided_in_this_method": false}, "notes_on_the_results": {"notes": ["Every transition is moved up by 0.86 eV, which makes the least direct gap 1.25 eV, as in HSE06. The band gap in HSE06 is 1.23 eV, and without phonons nothing is absorbed between the two.", "The transition across r²SCAN+U+rVV10's least direct gap, at Γ, is forbidden or nearly so: its Kane energy 2|p|²/m is under 0.01 eV. No transition at that point up to 3.0 eV higher has a mean Kane energy of 1 eV.", "The polarisations' onsets lie close together: their spread, from where one reaches 1 per μm to where all do, is 0.01 eV.", "Up to 8 eV, the mean ε₂, smoothed by 0.1 eV, has peaks of 0.60 at 1.4 eV, 1.4 at 2.9 eV, 3.8 at 4.7 eV and 1.9 at 6.9 eV.", "Light of 589 nm lies above the direct gap, so the index there is the real part of a complex one, which we haven't tested and which can change fast with the wavelength. The mean index rises by 0.0805 from 656 to 486 nm, for an Abbe number of 8.9, which doesn't count, since the crystal absorbs at or near those wavelengths.", "Sunlight (AM1.5G) offers 38.8 mA/cm² above the band gap of 1.23 eV, of which a film 500 nm thick on a mirror, with no reflection at its front, absorbs 20.2. With only the radiative loss of a perfect absorber with that gap, a film's efficiency would be 17.0%. That is as uncertain as the absorption near the edge.", "The shift exceeds the gap that it corrects, so the strength of the absorption near the edge is uncertain. Where that absorption is strong, the index is uncertain too, even at long wavelengths. In a magnet one shift for all transitions is crude, and those within an ion's own shell, which colour many such crystals, are missing.", "The remaining notes are on the crystal's structure and ground state.", "The magnetic order is undecided, since the lowest states are too close to rank with confidence.", "The gap depends on the order: in r²SCAN+U+rVV10 and on the same k-points, another state, with opposed spins and no net moment, has a gap that is 0.08 eV wider."]}, "run_times": {"this_property": ["HSE06 single point with band energies (23 atoms, 16 k-points, bands at 1 k-point, spin-polarised): 1.9 min on 32 vCPUs (Intel Xeon).", "r²SCAN+U+rVV10 single point with independent-particle optics (23 atoms, 72 k-points, 246 bands, k·p interpolation between the k-points, spin-polarised): 2.8 min on 16 vCPUs (Intel Xeon).", "r²SCAN+U+rVV10 single point with independent-particle optics (23 atoms, 72 k-points, 1 k-point for the optics, 46 empty bands, spin-polarised): 2.3 min on 16 vCPUs (AMD EPYC).", "Together these used 2.4 vCPU-hours."]}}